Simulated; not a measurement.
{"formula": "TiZn", "space_group": "Pmma", "property": "altermagnetism and spin splitting", "method": {"name": "r²SCAN", "program": "dft", "known_error": "Its classing of a given order agreed with a second analysis for all 137 antiferromagnets in our tests, so it is as sure as the calculated order and structure."}, "notes": ["These values belong to the calculated collinear order, which may well not be the real one, and another order would have others.", "The remaining notes are on the crystal's structure and ground state.", "r²SCAN can give a metal moments that are too large, or that the real one lacks, and can choose the wrong order."], "values": {"is_altermagnet": false, "largest_spin_moment_within_a_sphere_μB": 0.92}, "structure": {"cell": {"a": 4.458, "b": 2.929, "c": 4.742}, "sites": [["Ti", "2e", 0.25, 0, 0.1786], ["Zn", "2f", 0.25, 0.5, 0.6717]], "relaxed_in": "r²SCAN", "starting_structure": "a calculated one from the Open Quantum Materials Database"}, "ground_state": {"method": "r²SCAN", "program": "dft", "energy_above_hull_meV_per_atom": 25, "magnetic_order": "antiferromagnetic"}, "notes_on_the_results": {"notes": ["In the calculated order, spins are parallel out to 2.93 Å, and opposed in all of the Ti–Ti pairs at 3.78 Å and in none at 4.05 Å. The real crystal's pattern can be another.", "It isn't an altermagnet, since a translation takes one spin's atoms to the other's, which makes the two spins' bands the same at every k-point. None of the orders that were searched is one.", "The remaining notes are on the crystal's structure and ground state.", "The crystal lies 25 meV per atom above another structure of this formula, one built by analogy with a form of TiHg, in space group P4/mmm."]}}